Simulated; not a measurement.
{"formula": "Ba2SrAg3Bi4", "space_group": "P-4m2", "property": "optical response and colour of a metal", "method": {"name": "r²SCAN+rVV10", "program": "dft", "known_error": "In our tests on 21 metals, its reflectance near 633 nm missed the measured one by 4 percentage points in the median, but by 19 to 28 in copper, TiN and AuAl₂, and in an earlier test by 38 in VN."}, "notes": ["The spectrum is that of independent particles, without local fields or spin–orbit coupling. The free electrons' damping isn't calculated, but taken as 0.1 eV. The transitions between bands are smeared by 0.1 eV, and their lifetimes, which would smooth peaks and dips, are left out.", "A reflectance is a flat surface's at normal incidence, and the colour is that of its mirror reflection in daylight. They and ε are means over polarisations. The film is free-standing and has that mean ε, and the sunlight is AM1.5G. The sphere is far smaller than the wavelength, and a value for a range is a mean over photon energy.", "r²SCAN+rVV10 puts the filled d bands of Ag too high, so any transitions from them begin too low, in a true metal by some tenths of an eV.", "The lowest plasmon is taken as the first energy at which ε₁ rises through zero with an ε₂ under 2, or under 5 if that zero is sharp. The strongest peak of energy loss can lie far higher. Over 8 eV ε₁ often grazes zero, so the plasmon can be many eV wide, and another zero could have counted. Its energy hasn't been tested against measurement."], "values": {"unscreened_plasma_energy_of_free_electrons_eV": 3.65, "least_unscreened_plasma_energy_over_polarisations_eV": 0.69, "polarisation_of_plasmon_and_onset": "across c", "lowest_plasmon_eV": 10.57, "interband_onset_eV": null, "reflectance_percent": {"450 nm": 46, "550 nm": 42, "633 nm": 41, "650 nm": 40}, "permittivity_at_633_nm": {"ε1": 7.3, "ε2": 14}, "interband_ε2": {"0.5 eV": 15, "0.75 eV": 9.4, "1 eV": 7.6, "1.25 eV": 5.9, "1.5 eV": 7.7, "2 eV": 14, "3 eV": 12, "5 eV": 5.6}, "colour_CIELAB": {"L*": 71, "a*": 0, "b*": -3, "C*": 3}, "sunlight_absorbed_by_an_opaque_piece_percent": 54, "daylight_through_a_10_nm_film_percent": 31, "width_of_hyperbolic_range_eV": 0.74, "absorption_of_a_small_sphere_in_water_um2_per_um3": {"400 to 700 nm": 15, "700 to 1350 nm": 8.9}, "mean_interband_ε2_from_800_to_2500_nm": 8.9}, "structure": {"cell": {"a": 4.99, "c": 12.725}, "sites": [["Ba", "2g", 0, 0.5, 0.2721], ["Sr", "1a", 0, 0, 0], ["Ag", "1b", 0.5, 0.5, 0], ["Ag", "2g", 0, 0.5, 0.6231], ["Bi", "1c", 0.5, 0.5, 0.5], ["Bi", "1d", 0, 0, 0.5], ["Bi", "2g", 0, 0.5, 0.8441]], "relaxed_in": "r²SCAN+rVV10", "starting_structure": "a calculated one from the Alexandria database"}, "ground_state": {"method": "r²SCAN+rVV10", "program": "dft", "energy_above_hull_meV_per_atom": 74, "magnetic_order": "none"}, "notes_on_the_results": {"notes": ["The free electrons' plasma energy is 3.65 eV (4.4 across c and 0.7 along c). The plasmon is given for light polarised across c, where the crystal conducts best. That polarisation's ε₁ first rises through zero at 1.33 eV, but with an ε₂ of 6.4 that is too damped to count as a plasmon. The lowest zero that is sharp, or has little loss, is the plasmon at 10.57 eV.", "Up to 8 eV, the mean ε₂ of the transitions between bands has local peaks of 16 at 0.6 eV and 15 at 2.7 eV. For light polarised across c, the ε₂ of the transitions between bands is already over 1 at 0.3 eV, the lowest energy that is looked at, so no onset is given. A clear window, in which it stays under 1 just above the plasmon, is looked for only where the plasmon lies under 5 eV.", "At 633 nm, by axis, ε is 6.4 + 9.7i across c and 9.1 + 22i along c. Depending on the polarisation, it reflects 36% across c and 51% along c, a contrast of 16 points by the unrounded values.", "Between 0.5 and 5 eV, a small sphere of it in water absorbs with its most prominent peak at 1.26 eV, where its cross-section for each volume is 13 μm² per μm³ and ε is −1.9 + 6.7i for the polarisation that absorbs most. By 5 eV that cross-section has risen further, to 90. The sphere's plasmon needs ε₁ near −3.5 and a small ε₂.", "From 0.3 eV, the lowest energy that is looked at, to 1.04 eV the crystal is hyperbolic: ε₁ is negative for one polarisation and positive for another, and in both larger in size than ε₂. The loss matters least at 0.36 eV, where ε is −116 + 44i across c and 16 + 3.8i along c. Its upper end is set by the negative ε₁, and just beyond it ε is −8.1 + 8.2i across c."]}, "run_times": {"this_property": ["r²SCAN+rVV10 single point with independent-particle optics (10 atoms, 196 k-points, 98-point k-mesh for the optics, 175 bands, k·p interpolation between the k-points): 99 s on 4 vCPUs (AMD EPYC)."]}}